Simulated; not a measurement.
{"formula": "PaCo2Ni", "space_group": "P4/mmm", "property": "relaxed structure and formation energy", "method": {"name": "r²SCAN", "program": "dft", "known_error": "On compounds of Pa to Cm in our tests, with or without rVV10, it missed over 50 measured formation enthalpies by 0.07 to 0.08 eV per atom and 147 volumes by 2.2% on average. Its competing phases and elements may have used any of our builds. Put on one zero, their energies agreed within 0.13 meV per atom in nine of ten, but about one magnetic run in fifty ended in another state."}, "notes": ["A learned potential took the relaxation's first steps, and DFT finished it. No distortion of lower symmetry was looked for, except any that an order of spins or orbitals brings, so the crystal may be unstable against one.", "The values with spin–orbit coupling rest on a further run, with no atom moved and the spins started along c. All the others leave it out. With Pa to Cm we haven't tested the coupling's effect on the formation energy against measurement, and it can differ much between functionals and between programs.", "The hull is built from a list of measured and predicted phases of these elements, in the same method. Most of those were relaxed by a learned potential and then loosely by DFT, which in a few left the potential's cell as it was.", "In our tests the cohesive energies of 22 transition metals missed by 0.4 eV per atom on average, and a compound carries its elements' errors in proportion.", "In our tests the cohesive energies of Th to Cm missed by up to 1 eV per atom.", "The states at the Fermi level are averaged over about 0.1 eV.", "Our list of phases has no other structure of this formula, so none was compared.", "Few compounds of Pa have been made, so a missing competing phase is likelier than usual.", "r²SCAN puts the magnetic metals Cr, Fe and Co too low in energy beside many of their compounds, so one that has been made can seem unstable, most of all where that element is among its competing phases. In our tests, the formation energies of CoSb, Co₂P, Zr₂Co, HfCo₂, FeGe, FeSi and Cr₃Si lay about 0.1 to 0.2 eV per atom above measured ones, but those of Pt's alloys with Cr or Fe (CrPt₃, FePt, FePt₃ and Fe₃Pt) lay about as far below.", "Protactinium has no stable isotope, so this crystal is radioactive.", "DFT can miss strong correlation in the 5f bands of protactinium, so the real states at the Fermi level may be quite different.", "r²SCAN can give a metal moments that are too large, or that the real one lacks, and can choose the wrong order."], "structure": {"cell": {"a": 3.846, "c": 3.681}, "sites": [["Pa", "1a", 0, 0, 0], ["Co", "2e", 0, 0.5, 0.5], ["Ni", "1c", 0.5, 0.5, 0]], "relaxed_in": "r²SCAN", "before_relaxation": {"source": "a calculated one from the Open Quantum Materials Database", "space_group": "P4/mmm", "cell": {"a": 3.86, "c": 3.686}, "sites": [["Pa", "1a", 0, 0, 0], ["Co", "2e", 0, 0.5, 0.5], ["Ni", "1c", 0.5, 0.5, 0]]}}, "values": {"formation_energy_eV_per_atom": -0.214, "energy_above_hull_meV_per_atom": 39, "cohesive_energy_eV_per_atom": 5.33, "band_gap_eV": 0.0, "states_at_fermi_level_per_eV_per_atom": 0.62, "unenhanced_sommerfeld_coefficient_mJ_per_K2_per_mol_of_atoms": 1.45, "density_g_per_cm3": 12.43, "volume_Å3_per_atom": 13.62, "magnetic_order": "ferrimagnetic", "kind_of_order_is_decided_in_this_method": true, "net_moment_μB_per_formula_unit": 0.64, "formation_energy_with_spin_orbit_eV_per_atom": -0.253, "band_gap_with_spin_orbit_eV": 0.0, "states_at_fermi_level_with_spin_orbit_per_eV_per_atom": 0.58, "dimensions_of_bonding": 3, "is_polar": false, "nearest_neighbours_Å": {"Co–Ni": 2.66, "Pa–Co": 2.66}, "neighbours": {"Pa": "8 Co at 2.66 Å and 4 Ni at 2.72 Å [cuboctahedron]", "Co": "4 Pa at 2.66 Å, 4 Ni at 2.66 Å and 4 Co at 2.72 Å [cuboctahedron]", "Ni": "8 Co at 2.66 Å and 4 Pa at 2.72 Å [cuboctahedron]"}, "shortest_distances_of_other_pairs_Å": {"Pa–Pa": 3.68, "Ni–Ni": 3.68}, "lowest_mixture_of_other_formulas": [{"formula": "PaCo2", "space_group": "I4/mmm", "share_of_atoms": 0.505, "formation_energy_eV_per_atom": -0.225, "structure_is_by_analogy": true}, {"formula": "PaNi4", "space_group": "C2/m", "share_of_atoms": 0.312, "formation_energy_eV_per_atom": -0.403, "structure_is_by_analogy": true}, {"formula": "Pa2Co17", "space_group": "R-3m", "share_of_atoms": 0.183, "formation_energy_eV_per_atom": -0.074, "structure_is_by_analogy": true}], "energy_above_that_mixture_meV_per_atom": 39}, "notes_on_the_results": {"notes": ["The formation energy is relative to tetragonal Pa, ferromagnetic fcc Co (lower in r²SCAN than its usual form) and ferromagnetic fcc Ni.", "The relaxed crystal is itself among the listed phases, one from OQMD."]}, "run_times": {"relaxation_and_ground_state": ["The learned potential PET-OMat, first guess at the structure, which DFT may not use (4 atoms): 12 s on 4 vCPUs (AMD EPYC).", "r²SCAN single point, 11 runs: from 7 s (4 atoms, 150 k-points, spin-polarised) to 49 s (8 atoms, 320 k-points, spin-polarised, light settings) on 4 vCPUs (Intel Xeon), summing to 3.4 min.", "r²SCAN relaxation (4 atoms, 686 k-points, spin-polarised, 5 steps): 18 s on 4 vCPUs (Intel Xeon).", "r²SCAN relaxation (4 atoms, 3,744 k-points, spin-polarised, 5 steps): 21 s on 16 vCPUs (Intel Xeon).", "r²SCAN single point, 2 runs (8 atoms, 300 k-points, spin-polarised, light settings): 43 s to 3.6 min each on 4 vCPUs (Intel Xeon).", "r²SCAN single point with band energies (4 atoms, 3,744 k-points, bands at 354 k-points, spin-polarised): 22 s on 16 vCPUs (Intel Xeon).", "r²SCAN single point with density of states (4 atoms, 2,662 k-points, spin-polarised): 33 s on 4 vCPUs (Intel Xeon).", "r²SCAN+SOC single point with density of states (4 atoms, 2,662 k-points): 32 s on 16 vCPUs (Intel Xeon).", "Together these used 55 vCPU-minutes."]}}